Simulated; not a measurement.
{"formula": "TbO2", "space_group": "Fm-3m", "property": "relaxed structure and ground state", "method": {"name": "PBE0", "program": "dft", "in_general": "The crystal is relaxed with density functional theory in a plane-wave PAW code, using PBE0, a hybrid functional with a quarter of exact exchange, with spin. DFT starts from a learned potential's guess (PET-MAD or PET-OMat) where that lies near the starting structure, and from the starting structure too where the guess goes far. A few collinear magnetic orders are tried wherever a moment survives, and the relaxation keeps the starting symmetry unless such an order lowers it. All this is at 0 K, for perfectly ordered crystals, without zero-point energy, spin–orbit coupling, a Hubbard U or long-range dispersion forces. Here r²SCAN relaxes each crystal first and searches its magnetic orders. PBE0 then relaxes it again on a coarser k-mesh, and its energy is corrected to the usual mesh by the change that r²SCAN shows between the two. In HSE06, where we tested it, that leaves an error of about 2 meV per atom in an insulator, and up to 20 in a metal. Where both functionals give a crystal no moments and a gap of over 0.15 eV, and r²SCAN shows that the coarser mesh displaces its structure, that is corrected in the same way.", "caveats": ["Its ground states have the 4f electrons of Tb in the valence, without multiplets, so a moment is a spin moment alone."]}, "structure": {"cell": {"a": 5.217}, "sites": [["Tb", "4a", 0, 0, 0], ["O", "8c", 0.25, 0.25, 0.25]], "relaxed_in": "PBE0", "starting_structure": "a calculated one from the Materials Project", "before_relaxation": {"space_group": "Fm-3m", "cell": {"a": 5.472}, "sites": [["Tb", "4a", 0, 0, 0], ["O", "8c", 0.25, 0.25, 0.25]]}}, "values": {"volume_Å3_per_atom": 11.84, "density_g_per_cm3": 8.93, "band_gap_eV": 3.31, "least_direct_gap_eV": 3.44, "magnetic_order": "antiferromagnetic", "net_spin_moment_μB_per_formula_unit": 0.0, "largest_atomic_spin_moment_μB": 6.61}, "notes_on_the_results": {"notes": ["Relaxed TbO₂: space group Fm-3m, 3 atoms in the primitive cell, 11.84 Å³ per atom, 8.93 g/cm³", "Neighbours: Tb has 8 O at 2.26 Å [TbO₈ cube]. O has 4 Tb at 2.26 Å. The shortest Tb–Tb distance is 3.69 Å.", "Elemental Tb couldn't be calculated in PBE0, so there is no formation energy.", "Tb's 4f electrons are in the valence, without spin–orbit coupling or multiplets, so its moment is a spin moment alone.", "Magnetism: antiferromagnetic, with no net moment. Spins are opposed in half of the Tb–Tb pairs at 3.69 Å and in all at 5.22 Å. The spins form alternating (111) layers, 3.0 Å apart. The moments within atomic spheres, whose radii are about 0.4 of each atom's shortest bond and so grow with it, are Tb ±6.61, O ±0.08 μB. r²SCAN searched the magnetic orders from five collinear starts, and its best with opposed spins was then relaxed in PBE0, as were parallel spins. In PBE0 it lies 1.8 meV per Tb below them. In r²SCAN itself, the best order with opposed spins lies 7.2 meV per Tb below parallel spins.", "r²SCAN had relaxed the crystal to 12.16 Å³ per atom.", "Band gap (PBE0): 3.31 eV, indirect. The least direct gap is 3.44 eV. That is in the zone of the magnetic cell, which is twice as large as the crystal's primitive cell and folds its bands. On this structure r²SCAN's gap is 1.16 eV, and its least direct gap is 1.21 eV."]}, "run_times": {"this_calculation": ["The learned potential PET-OMat, first guess at the structure, which DFT may not use (3 atoms): 10 s on 4 vCPUs (Intel Xeon).", "r²SCAN single point, 14 runs (spin-polarised): from 3 s (3 atoms, 7×7×7 k-mesh, light settings) to 23 s (6 atoms, 500 k-points) on 4 vCPUs (Intel Xeon), summing to 2.4 min.", "r²SCAN relaxation (3 atoms, 432 k-points, spin-polarised, 8 steps): 23 s on 4 vCPUs (Intel Xeon).", "PBE0 single point, 4 runs (spin-polarised): from 7 s (3 atoms, 128 k-points) to 61 s (6 atoms, 64 k-points) on 16 vCPUs, summing to 2.2 min.", "PBEsol+U single point, 4 runs (spin-polarised): from 2 s to 3 s (both of those: 3 atoms, 4×4×4 k-mesh) on 4 vCPUs, summing to 11 s.", "PBEsol+U search for the lowest filling of the orbitals, 2 runs (spin-polarised, light settings): 7 s (3 atoms, 4×4×4 k-mesh) and 21 s (6 atoms, 32 k-points) on 4 vCPUs (Intel Xeon).", "PBE0 relaxation, 2 runs (spin-polarised, 5 steps): 20 s (3 atoms, 128 k-points) and 50 s (6 atoms, 64 k-points) on 16 vCPUs (AMD EPYC).", "r²SCAN single point with band energies, 3 runs (6 atoms, 500 k-points, spin-polarised): from 19 s (bands at 15 k-points) to 31 s (bands at 100 k-points) on 4 vCPUs (Intel Xeon), summing to 74 s.", "PBE0 single point with band energies (6 atoms, 108 k-points, bands at 5 k-points, spin-polarised): 46 s on 16 vCPUs (AMD EPYC).", "Together these used 86 vCPU-minutes."]}}